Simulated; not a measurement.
{"series": "ZrO2 with 4 X on cation sites, in a cell of 32 formula units, as a (001) film at +2% strain", "what_changes": "the element X", "about": "These values are gathered from the members' own records, and the series may have further members that aren't given here. A pair of members is compared in the methods that have both. The methods disagree on it if two put it in opposite orders, each by more than any stated margin, and it's otherwise too close to tell if one is within that margin. Signs are counted likewise. A percentage is null where the mean size is within the margin. Agreement between methods doesn't show that they're right.", "quantities": [{"quantity": "the monoclinic (P2₁/c) phase's energy over that of the polar phase in the film's named orientation, in meV per formula unit", "methods_and_checks": ["DFT, from structures that the learned potential PET-MAD proposed. Each semilocal functional has its own relaxations, and any other method is a single point on those of r²SCAN+rVV10. A film is a bulk cell, strained from its own composition's stress-free polar phase. This phase takes its lowest orientation on that plane in r²SCAN+rVV10, while the polar one that it's set against isn't turned. The other methods mostly keep that orientation, which needn't be their lowest. The nearest checks against measurements follow, for r²SCAN+rVV10. The tetragonal phase's energy over the monoclinic's at 0 K, against the heats of that change in hot HfO2 and ZrO2: 28% too high on 2 values (mark 30%); the change is 98% off. This missed our marks. Whether the dopants with which one lab found a high remanent polarisation (Y, La, Sr, Ba, Nd, Sm and Er) favour polar over monoclinic HfO2, at 6.25%, more than those with a low one (Al, Ga, In, Mg, Co and Ni): 42 of 42 pairs go the right way. This met our marks. The order within either group wasn't tested. Which way HfO2's phases move with more Y, Sr, Ba, Mg or Ce, against experiment: 5 of 6 go the right way. This met our marks. The wrong one is Mg's."], "members": [{"member": "Ce", "r²SCAN+rVV10": -40.9, "r²SCAN": -57.1, "PBEsol": -59.5, "LDA": -45.8, "HSE06": -77.7}, {"member": "Ti", "note": "The polar phase isn't kept in r²SCAN.", "r²SCAN+rVV10": -56.8, "PBEsol": -76.8, "LDA": -70.3, "HSE06": -78.4}], "agreement": {"margin": 2.0, "all methods": {"on_each_member's_sign": {"agree": 2, "disagree": 0}, "on_each_pair's_order": {"agree": 0, "disagree": 0, "too_close_to_tell": 1}}, "PBEsol against r²SCAN+rVV10": {"on_each_member's_sign": {"agree": 2, "disagree": 0}, "on_each_pair's_order": {"agree": 1, "disagree": 0}, "mean_difference": -19.3, "mean_absolute_difference_as_percent_of_the_mean_size": 39.5, "mean_absolute_difference_in_changes_between_members_as_percent_of_their_mean_size": 8.8}, "LDA against r²SCAN+rVV10": {"on_each_member's_sign": {"agree": 2, "disagree": 0}, "on_each_pair's_order": {"agree": 1, "disagree": 0}, "mean_difference": -9.2, "mean_absolute_difference_as_percent_of_the_mean_size": 18.8, "mean_absolute_difference_in_changes_between_members_as_percent_of_their_mean_size": 54.1}, "HSE06 against r²SCAN+rVV10": {"on_each_member's_sign": {"agree": 2, "disagree": 0}, "on_each_pair's_order": {"agree": 0, "disagree": 0, "too_close_to_tell": 1}, "mean_difference": -29.2, "mean_absolute_difference_as_percent_of_the_mean_size": 59.8, "mean_absolute_difference_in_changes_between_members_as_percent_of_their_mean_size": 95.6}}}, {"quantity": "the tetragonal (P4₂/nmc) phase's energy over that of the polar phase in the film's named orientation, in meV per formula unit", "methods_and_checks": ["DFT, from structures that the learned potential PET-MAD proposed. Each semilocal functional has its own relaxations, and any other method is a single point on those of r²SCAN+rVV10. A film is a bulk cell, strained from its own composition's stress-free polar phase. This phase takes its lowest orientation on that plane in r²SCAN+rVV10, while the polar one that it's set against isn't turned. The other methods mostly keep that orientation, which needn't be their lowest. The nearest checks against measurements follow, for r²SCAN+rVV10. The tetragonal phase's energy over the monoclinic's at 0 K, against the heats of that change in hot HfO2 and ZrO2: 28% too high on 2 values (mark 30%); the change is 98% off. This missed our marks. Whether the dopants with which one lab found a high remanent polarisation (Y, La, Sr, Ba, Nd, Sm and Er) favour polar over monoclinic HfO2, at 6.25%, more than those with a low one (Al, Ga, In, Mg, Co and Ni): 42 of 42 pairs go the right way. This met our marks. The order within either group wasn't tested. Which way HfO2's phases move with more Y, Sr, Ba, Mg or Ce, against experiment: 5 of 6 go the right way. This met our marks. The wrong one is Mg's."], "members": [{"member": "Ce", "note": "Its own record lists a doubt. The cell that is listed as tetragonal is so only on average. It has distorted with the cell's own period, and only 0% of the Hf and Zr that could have eight bonds keep them. An undistorted tetragonal phase would lie higher.", "r²SCAN+rVV10": -2.7, "r²SCAN": -16.5, "PBEsol": -21.0, "LDA": -6.8, "HSE06": -32.8}, {"member": "Ti", "note": "The polar phase isn't kept in r²SCAN. Its own record lists a doubt. The cell that is listed as tetragonal is so only on average. It has distorted with the cell's own period, and only 39% of the Hf and Zr that could have eight bonds keep them. An undistorted tetragonal phase would lie higher. In r²SCAN, the tetragonal phase relaxed to a structure nearer to the monoclinic phase.", "r²SCAN+rVV10": -2.4, "PBEsol": -3.4, "LDA": -0.9, "HSE06": -5.2}], "agreement": {"margin": 2.0, "all methods": {"on_each_member's_sign": {"agree": 1, "disagree": 0, "too_close_to_tell": 1}, "on_each_pair's_order": {"agree": 0, "disagree": 0, "too_close_to_tell": 1}}, "PBEsol against r²SCAN+rVV10": {"on_each_member's_sign": {"agree": 2, "disagree": 0}, "on_each_pair's_order": {"agree": 0, "disagree": 0, "too_close_to_tell": 1}, "mean_difference": -9.65, "mean_absolute_difference_as_percent_of_the_mean_size": 378.4, "mean_absolute_difference_in_changes_between_members_as_percent_of_their_mean_size": null}, "LDA against r²SCAN+rVV10": {"on_each_member's_sign": {"agree": 1, "disagree": 0, "too_close_to_tell": 1}, "on_each_pair's_order": {"agree": 0, "disagree": 0, "too_close_to_tell": 1}, "mean_difference": -1.3, "mean_absolute_difference_as_percent_of_the_mean_size": 109.8, "mean_absolute_difference_in_changes_between_members_as_percent_of_their_mean_size": null}, "HSE06 against r²SCAN+rVV10": {"on_each_member's_sign": {"agree": 2, "disagree": 0}, "on_each_pair's_order": {"agree": 0, "disagree": 0, "too_close_to_tell": 1}, "mean_difference": -16.4, "mean_absolute_difference_as_percent_of_the_mean_size": 645.1, "mean_absolute_difference_in_changes_between_members_as_percent_of_their_mean_size": null}}}, {"quantity": "the best-oriented polar phase's energy over that of the polar phase in the film's named orientation, in meV per formula unit", "methods_and_checks": ["DFT, from structures that the learned potential PET-MAD proposed. Each semilocal functional has its own relaxations, and any other method is a single point on those of r²SCAN+rVV10. A film is a bulk cell, strained from its own composition's stress-free polar phase. This phase takes its lowest orientation on that plane in r²SCAN+rVV10, while the polar one that it's set against isn't turned. The other methods mostly keep that orientation, which needn't be their lowest. The nearest checks against measurements follow, for r²SCAN+rVV10. The tetragonal phase's energy over the monoclinic's at 0 K, against the heats of that change in hot HfO2 and ZrO2: 28% too high on 2 values (mark 30%); the change is 98% off. This missed our marks. Whether the dopants with which one lab found a high remanent polarisation (Y, La, Sr, Ba, Nd, Sm and Er) favour polar over monoclinic HfO2, at 6.25%, more than those with a low one (Al, Ga, In, Mg, Co and Ni): 42 of 42 pairs go the right way. This met our marks. The order within either group wasn't tested. Which way HfO2's phases move with more Y, Sr, Ba, Mg or Ce, against experiment: 5 of 6 go the right way. This met our marks. The wrong one is Mg's."], "members": [{"member": "Ce", "r²SCAN+rVV10": -11.9, "r²SCAN": -12.0, "PBEsol": -11.1, "LDA": -10.8, "HSE06": -13.1}, {"member": "Ti", "note": "The polar phase isn't kept in r²SCAN.", "r²SCAN+rVV10": -11.6, "PBEsol": -10.6, "LDA": -11.0, "HSE06": -11.9}], "agreement": {"margin": 2.0, "all methods": {"on_each_member's_sign": {"agree": 2, "disagree": 0}, "on_each_pair's_order": {"agree": 0, "disagree": 0, "too_close_to_tell": 1}}, "PBEsol against r²SCAN+rVV10": {"on_each_member's_sign": {"agree": 2, "disagree": 0}, "on_each_pair's_order": {"agree": 0, "disagree": 0, "too_close_to_tell": 1}, "mean_difference": 0.9, "mean_absolute_difference_as_percent_of_the_mean_size": 7.7, "mean_absolute_difference_in_changes_between_members_as_percent_of_their_mean_size": null}, "LDA against r²SCAN+rVV10": {"on_each_member's_sign": {"agree": 2, "disagree": 0}, "on_each_pair's_order": {"agree": 0, "disagree": 0, "too_close_to_tell": 1}, "mean_difference": 0.85, "mean_absolute_difference_as_percent_of_the_mean_size": 7.2, "mean_absolute_difference_in_changes_between_members_as_percent_of_their_mean_size": null}, "HSE06 against r²SCAN+rVV10": {"on_each_member's_sign": {"agree": 2, "disagree": 0}, "on_each_pair's_order": {"agree": 0, "disagree": 0, "too_close_to_tell": 1}, "mean_difference": -0.75, "mean_absolute_difference_as_percent_of_the_mean_size": 6.4, "mean_absolute_difference_in_changes_between_members_as_percent_of_their_mean_size": null}}}, {"quantity": "the polar phase's gap, in eV", "methods_and_checks": ["DFT, from structures that the learned potential PET-MAD proposed. Each semilocal functional has its own relaxations, and any other method is a single point on those of r²SCAN+rVV10. A film is a bulk cell, strained from its own composition's stress-free polar phase. The gap counts a defect's level. The nearest checks against measurements follow. The HSE06 gap, against a film of Hf0.5Zr0.5O2: 6% too high on 1 value (mark 10%). This met our marks."], "members": [{"member": "Ce", "r²SCAN+rVV10": 2.21, "r²SCAN": 2.19, "PBEsol": 1.94, "LDA": 1.99, "HSE06": 3.74}, {"member": "Ti", "note": "The polar phase isn't kept in r²SCAN.", "r²SCAN+rVV10": 3.51, "PBEsol": 3.07, "LDA": 2.99, "HSE06": 4.78}], "agreement": {"margin": 0.03, "all methods": {"on_each_member's_sign": {"agree": 2, "disagree": 0}, "on_each_pair's_order": {"agree": 1, "disagree": 0}}, "PBEsol against r²SCAN+rVV10": {"on_each_member's_sign": {"agree": 2, "disagree": 0}, "on_each_pair's_order": {"agree": 1, "disagree": 0}, "mean_difference": -0.355, "mean_absolute_difference_as_percent_of_the_mean_size": 12.4, "mean_absolute_difference_in_changes_between_members_as_percent_of_their_mean_size": 13.1}, "LDA against r²SCAN+rVV10": {"on_each_member's_sign": {"agree": 2, "disagree": 0}, "on_each_pair's_order": {"agree": 1, "disagree": 0}, "mean_difference": -0.37, "mean_absolute_difference_as_percent_of_the_mean_size": 12.9, "mean_absolute_difference_in_changes_between_members_as_percent_of_their_mean_size": 23.1}, "HSE06 against r²SCAN+rVV10": {"on_each_member's_sign": {"agree": 2, "disagree": 0}, "on_each_pair's_order": {"agree": 1, "disagree": 0}, "mean_difference": 1.4, "mean_absolute_difference_as_percent_of_the_mean_size": 49.0, "mean_absolute_difference_in_changes_between_members_as_percent_of_their_mean_size": 20.0}}}, {"quantity": "the barrier to uniform reversal across the cation planes, in meV per formula unit", "methods_and_checks": ["DFT, from structures that the learned potential PET-MAD proposed. Each semilocal functional has its own relaxations, and any other method is a single point on those of r²SCAN+rVV10. A film is a bulk cell, strained from its own composition's stress-free polar phase. A barrier is its top over the starting state, so it leaves out the larger climb from any lower structure on the way. Barriers have no measured values. The nearest checks against measurements follow, for r²SCAN+rVV10. The steepest slope of a uniform reversal's energy against its polarisation, on the route where it's least, against the coercive fields along c of (111) HfO2 films with Ce, Y or Zr: 7.7 times as large on 5 values (mark 50%). This missed our marks. Films switch by nuclei and moving walls."], "members": [{"member": "Ce", "r²SCAN+rVV10": 137.1, "r²SCAN": 156.9, "PBEsol": 140.8, "LDA": 128.8, "HSE06": 181.2}, {"member": "Ti", "note": "The polar phase isn't kept in r²SCAN.", "r²SCAN+rVV10": 138.9, "PBEsol": 135.2, "LDA": 114.3, "HSE06": 192.1}], "agreement": {"margin": 2.0, "all methods": {"on_each_member's_sign": {"agree": 2, "disagree": 0}, "on_each_pair's_order": {"agree": 0, "disagree": 1}}, "PBEsol against r²SCAN+rVV10": {"on_each_member's_sign": {"agree": 2, "disagree": 0}, "on_each_pair's_order": {"agree": 0, "disagree": 0, "too_close_to_tell": 1}, "mean_difference": 0.0, "mean_absolute_difference_as_percent_of_the_mean_size": 2.7, "mean_absolute_difference_in_changes_between_members_as_percent_of_their_mean_size": null}, "LDA against r²SCAN+rVV10": {"on_each_member's_sign": {"agree": 2, "disagree": 0}, "on_each_pair's_order": {"agree": 0, "disagree": 0, "too_close_to_tell": 1}, "mean_difference": -16.4, "mean_absolute_difference_as_percent_of_the_mean_size": 11.9, "mean_absolute_difference_in_changes_between_members_as_percent_of_their_mean_size": null}, "HSE06 against r²SCAN+rVV10": {"on_each_member's_sign": {"agree": 2, "disagree": 0}, "on_each_pair's_order": {"agree": 0, "disagree": 0, "too_close_to_tell": 1}, "mean_difference": 48.6, "mean_absolute_difference_as_percent_of_the_mean_size": 35.3, "mean_absolute_difference_in_changes_between_members_as_percent_of_their_mean_size": null}}}, {"quantity": "the barrier on the lowest free path found, in meV per formula unit", "methods_and_checks": ["DFT, from structures that the learned potential PET-MAD proposed. Each semilocal functional has its own relaxations, and any other method is a single point on those of r²SCAN+rVV10. A film is a bulk cell, strained from its own composition's stress-free polar phase. A barrier is its top over the starting state, so it leaves out the larger climb from any lower structure on the way. On a free path the rows of atoms needn't reverse in step, so its barrier depends on the cell's size. The main method is r²SCAN+rVV10. The other methods have only the saddle that is highest in the main one. Barriers have no measured values. The nearest checks against measurements follow, for r²SCAN+rVV10. The steepest slope of a uniform reversal's energy against its polarisation, on the route where it's least, against the coercive fields along c of (111) HfO2 films with Ce, Y or Zr: 7.7 times as large on 5 values (mark 50%). This missed our marks. Films switch by nuclei and moving walls."], "members": [{"member": "Ce", "note": "Its own record lists a doubt. In PET-MAD the free path passes through a structure 45 meV per formula unit below both polar states. The barrier that is given counts from the start, and the climb out of that structure is larger. On the free path HSE06 has only a point at the r²SCAN+rVV10 top, and is much lower there. Its own top may lie elsewhere on that path and be higher.", "r²SCAN+rVV10": 13.9, "r²SCAN": 8.6, "PBEsol": 12.2, "LDA": 18.6, "HSE06": 3.6}, {"member": "Ti", "note": "The polar phase isn't kept in r²SCAN. Its rows are in step at its top. Not every route had a reversed state to search towards. Its own record lists a doubt. In PET-MAD the free path passes through a structure 57 meV per formula unit below both polar states. The barrier that is given counts from the start, and the climb out of that structure is larger. The structure found as the free path's top lies no higher than an end of its path in PBEsol (0.0 meV per formula unit) and HSE06 (-0.9 meV per formula unit), so it's no top there, and isn't given as a barrier.", "r²SCAN+rVV10": 0.3, "LDA": 1.6}], "agreement": {"margin": 2.0, "all methods": {"on_each_member's_sign": {"agree": 1, "disagree": 0, "too_close_to_tell": 1}, "on_each_pair's_order": {"agree": 1, "disagree": 0}}, "LDA against r²SCAN+rVV10": {"on_each_member's_sign": {"agree": 1, "disagree": 0, "too_close_to_tell": 1}, "on_each_pair's_order": {"agree": 1, "disagree": 0}, "mean_difference": 3.0, "mean_absolute_difference_as_percent_of_the_mean_size": 42.3, "mean_absolute_difference_in_changes_between_members_as_percent_of_their_mean_size": 25.0}}}, {"quantity": "the polarisation that reverses across the cation planes, in μC/cm²", "methods_and_checks": ["DFT, from structures that the learned potential PET-MAD proposed. Each semilocal functional has its own relaxations, and any other method is a single point on those of r²SCAN+rVV10. A film is a bulk cell, strained from its own composition's stress-free polar phase. The nearest checks against measurements follow, for r²SCAN+rVV10. The polarisation by the tetragonal route, against spontaneous ones inferred from Y-doped HfO2 films: 12% off on 3 values (mark 20%). This met our marks. That polarisation, against √3 times the remanent one of (111) HfO2 films with Ce, Y or Zr: 2.1 times as large on 5 values (mark 20%); the changes are 46% off; 2 of 2 go the right way. This missed our marks. A remanent value counts only the part of a film that is polar and switches."], "members": [{"member": "Ce", "r²SCAN+rVV10": 73.5, "r²SCAN": 76.0, "PBEsol": 73.3, "LDA": 71.7}, {"member": "Ti", "note": "The polar phase isn't kept in r²SCAN.", "r²SCAN+rVV10": 83.4, "PBEsol": 81.3, "LDA": 75.5}], "agreement": {"margin": 0.3, "all methods": {"on_each_member's_sign": {"agree": 2, "disagree": 0}, "on_each_pair's_order": {"agree": 1, "disagree": 0}}, "PBEsol against r²SCAN+rVV10": {"on_each_member's_sign": {"agree": 2, "disagree": 0}, "on_each_pair's_order": {"agree": 1, "disagree": 0}, "mean_difference": -1.15, "mean_absolute_difference_as_percent_of_the_mean_size": 1.5, "mean_absolute_difference_in_changes_between_members_as_percent_of_their_mean_size": 19.2}, "LDA against r²SCAN+rVV10": {"on_each_member's_sign": {"agree": 2, "disagree": 0}, "on_each_pair's_order": {"agree": 1, "disagree": 0}, "mean_difference": -4.85, "mean_absolute_difference_as_percent_of_the_mean_size": 6.2, "mean_absolute_difference_in_changes_between_members_as_percent_of_their_mean_size": 61.6}}}]}